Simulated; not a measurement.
{"formula": "MgHgTe2", "space_group": "I-42d", "property": "point defect", "of": {"defect": "interstitial H"}, "method": {"name": "DD-RSH-CAM supercell at one k-point, with the atoms held where r²SCAN+rVV10 left them after a search in PBEsol, and corrected for its size", "program": "VASP 6.6.1, with our DFT code for the band gap and the permittivities, and pydefect 0.10.1 for the correction", "known_error": "Hydrogen's levels were 0.13 eV from measured ones on average in eight semiconductors."}, "notes": ["Charges from +1 to −1 were calculated, in a supercell of 48 atoms whose images lie 12.1 Å apart. There, at one mean-value k-point, away from Γ, VASP relaxed ten defect structures with PBEsol, and then, with r²SCAN+rVV10, the best at each charge that the defect held. A relaxation stops, often at its first step in the second functional, once it is predicted to gain under 4 meV more in the first or 8 meV in the second, and that gain is counted. One that runs out of steps may have up to 50 meV left. The size correction (after Kumagai and Oba) uses a static permittivity of 12.3 to 13.8 by axis.", "VASP then ran DD-RSH-CAM on four of the defect's structures and on the perfect cell, with the atoms held. Those are the states that were stable in r²SCAN or might become so, and the hybrid hasn't tested any other charge. The valence-band top is the perfect cell's highest level, moved by r²SCAN's step from its k-point to the true top, and the gap of 2.0 eV is DD-RSH-CAM's by our DFT code. These values leave out spin–orbit coupling, which narrows the ground state's gap by 0.24 eV. DD-RSH-CAM's share of exact exchange falls from 100% at short range to 13% at long range, which is the inverse of the crystal's electronic permittivity, and is half way between at 0.4 Å.", "Only its likeliest places were calculated, so a lower one may have been missed. Only the nearest neighbours are listed, so longer bonds may be left out.", "The remaining notes are on the crystal's structure and ground state.", "The gap in r²SCAN+rVV10 is typically 20 to 30% too narrow, by our tests.", "With spin–orbit coupling a gap in r²SCAN+rVV10 is usually too narrow, so it needn't be nearer the real one than the gap without."], "caution": "Some of these results are doubtful; see the notes after them.", "values": {"host_band_gap_eV": 2.02, "stable_charges": [1, -1], "transition_levels": [{"charges": "+1/-1", "above_valence_band_eV": 1.38, "below_conduction_band_eV": 0.64}]}, "structure": {"cell": {"a": 6.464, "c": 13.029}, "sites": [["Mg", "4a", 0, 0, 0], ["Hg", "4b", 0, 0, 0.5], ["Te", "8d", 0.2431, 0.25, 0.125]], "relaxed_in": "r²SCAN+rVV10", "starting_structure": "a calculated one from the Alexandria database"}, "ground_state": {"method": "r²SCAN+rVV10", "program": "our DFT code", "energy_above_hull_meV_per_atom": 15, "magnetic_order": "none"}, "notes_on_the_results": {"notes": ["As the Fermi level rises through the gap, the defect's charge goes from +1 to −1. (+1/−1) lies 1.38 eV above the valence-band top and 0.64 eV below the conduction-band bottom. It takes more than one electron at once (negative U), and there the charge 0 lies 0.50 eV higher.", "Counting from the valence-band top, the study from r²SCAN+rVV10's energies, in HSE06's gap of 1.6 eV, has (+1/−1) at 1.09 eV. That puts (+1/−1) 0.54 eV below HSE06's conduction-band bottom.", "At a charge of +1, it has 1 Te at 1.68 Å, and one Hg atom has moved 0.7 Å away from it. At a charge of −1, it has 2 Mg at 1.87 Å, and 2 Mg atoms have moved 0.7 Å towards it.", "Another form of this crystal is 3 meV per atom lower, so this one may be unstable to a distortion that this supercell can't hold."]}, "run_times": {"this_property": ["Our DFT code, r²SCAN DFPT permittivity and Born charges with their ground state (8 atoms, 75 k-points, further k-points of its own for the field's response): 27 s on 16 vCPUs (AMD EPYC).", "Our DFT code, RPA@r²SCAN dielectric matrix at one q-point with its ground state (8 atoms, 4 k-points, 1,135 empty bands, 150 eV screening cutoff): 32 s on 16 vCPUs (AMD EPYC).", "Our DFT code, DD-RSH-CAM single point (8 atoms, 75 k-points): 95 s on 16 vCPUs (Intel Xeon).", "Our DFT code, r²SCAN single point, 2 runs (8 atoms): 9 s (32 k-points) and 13 s (147 k-points) on 4 vCPUs (AMD EPYC).", "Our DFT code, r²SCAN single point with band energies, 3 runs (8 atoms): from 9 s (32 k-points, bands at 3 k-points) to 14 s (75 k-points, bands at 4 k-points) on 4 vCPUs (AMD EPYC), summing to 36 s.", "Our DFT code, HSE06 single point (8 atoms, 75 k-points): 50 s on 16 vCPUs (AMD EPYC).", "Our DFT code, r²SCAN DFPT Γ-point phonons, permittivity and Born charges with their ground state (8 atoms, 75 k-points, further k-points of its own for the field's response): 32 s on 16 vCPUs (AMD EPYC).", "pydefect, finite-size charge corrections, 18 runs: 2 to 3 s each on 4 vCPUs (AMD EPYC), summing to 43 s.", "Its runs, timed or not, include those on the perfect crystal, and the semilocal search for the defect's structures."]}}